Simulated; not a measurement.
{"formula": "Ca(N3)2", "space_group": "Fddd", "property": "Seebeck coefficient against doping and temperature", "of": {"carriers": "electrons"}, "method": {"name": "Boltzmann equation at a constant relaxation time, on HSE06's bands with spin–orbit coupling, as our own script fitted them to its levels and r²SCAN's", "program": "The DFT code and BoltzTraP2 26.3.1"}, "notes": ["BoltzTraP2 interpolated the bands from 224 k-points that symmetry leaves distinct, and misses further points near the edges by about 1 meV.", "Each mass is that of one parabolic band with as many electrons and the same conductivity or Seebeck coefficient.", "The values without an axis are for grains of all orientations side by side.", "While one sign of carrier conducts, the coefficient depends on how the relaxation time changes with energy, and not on its length. The second set of values has scattering in proportion to the density of states, which in doped crystals missed measurements by more, nearly always falling short, and sometimes had the wrong sign.", "Doping only moves the Fermi level in the static crystal's bands, which is crude at 10²¹ per cm³. Phonon drag and polarons are left out, and whether the crystal can be so doped or so heated isn't calculated.", "The remaining notes are on the crystal's structure and ground state.", "r²SCAN makes azides too stable beside N₂. So an azide can seem stable though the real one would release energy by giving off N₂.", "The gap in r²SCAN is typically 20 to 30% too narrow, by our tests."], "caution": "Some of these results are doubtful; see the notes after them.", "values": {"net_doping_per_cm3": [1e+18, 1e+19, 1e+20, 1e+21], "seebeck_coefficient_microvolt_per_K": {"300 K": [-482, -287, -117, -51], "600 K": [-582, -385, -200, -89], "900 K": [-653, -455, -265, -120]}, "seebeck_coefficient_with_scattering_by_density_of_states_microvolt_per_K": {"300 K": [-429, -236, -78, 34], "600 K": [-518, -322, -137, 11], "900 K": [-573, -375, -183, -19]}, "seebeck_coefficient_by_axis_microvolt_per_K": {"a": {"300 K": [-483, -288, -117, -57], "600 K": [-583, -386, -202, -95], "900 K": [-656, -458, -268, -122]}, "b": {"300 K": [-483, -288, -118, -40], "600 K": [-580, -383, -197, -78], "900 K": [-648, -450, -260, -114]}, "c": {"300 K": [-480, -284, -114, -59], "600 K": [-580, -383, -200, -95], "900 K": [-655, -458, -269, -126]}}, "conductivity_over_relaxation_time_1e18_per_ohm_m_s": {"300 K": [0.034, 0.34, 3.3, 25], "600 K": [0.032, 0.31, 3.0, 22], "900 K": [0.027, 0.27, 2.6, 19]}, "conductivity_over_relaxation_time_by_axis_1e18_per_ohm_m_s": {"a": {"300 K": [0.05, 0.5, 4.8, 38], "600 K": [0.046, 0.46, 4.5, 34], "900 K": [0.04, 0.4, 3.9, 30]}, "b": {"300 K": [0.04, 0.4, 3.9, 28], "600 K": [0.037, 0.37, 3.6, 24], "900 K": [0.031, 0.31, 3.0, 21]}, "c": {"300 K": [0.012, 0.12, 1.2, 8.9], "600 K": [0.011, 0.11, 1.1, 8.1], "900 K": [0.0095, 0.095, 0.92, 7.0]}}, "fermi_level_above_the_conduction_band_bottom_eV": {"300 K": [-0.08, -0.02, 0.08, 0.3], "600 K": [-0.22, -0.1, 0.04, 0.27], "900 K": [-0.39, -0.21, -0.02, 0.23]}, "conductivity_mass_in_electron_masses": {"300 K": [0.82, 0.82, 0.86, 1.1], "600 K": [0.89, 0.9, 0.93, 1.3], "900 K": [1.0, 1.1, 1.1, 1.5]}, "seebeck_mass_in_electron_masses": {"300 K": [0.92, 0.92, 0.94, 1.7], "600 K": [0.99, 0.99, 1.0, 1.6], "900 K": [1.1, 1.1, 1.2, 1.5]}, "highest_power_factor_over_relaxation_time_1e10_W_per_m_K2_s": {"300 K": 6.4, "600 K": 18, "900 K": 28}, "doping_at_that_power_factor_per_cm3": {"300 K": 1e+21, "600 K": 1e+21, "900 K": 8e+20}, "seebeck_coefficient_at_that_power_factor_microvolt_per_K": {"300 K": -51, "600 K": -89, "900 K": -131}, "with_a_coefficient_of_at_least_100_microvolt_per_K": {"highest_power_factor_over_relaxation_time_1e10_W_per_m_K2_s": {"300 K": 4.5, "600 K": 16}, "doping_at_that_power_factor_per_cm3": {"300 K": 8e+19, "600 K": 7e+20}, "seebeck_coefficient_at_that_power_factor_microvolt_per_K": {"300 K": -131, "600 K": -101}}, "gap_of_these_bands_eV": 4.77}, "structure": {"origin_choice": 2, "cell": {"a": 5.909, "b": 11.049, "c": 11.28}, "sites": [["Ca", "8a", 0.125, 0.125, 0.125], ["N", "16g", 0.125, 0.125, 0.4994], ["N", "32h", 0.0261, 0.3065, 0.9986]], "relaxed_in": "r²SCAN", "starting_structure": "a calculated one from the Materials Project"}, "ground_state": {"method": "r²SCAN", "program": "dft", "energy_above_hull_meV_per_atom": 86, "magnetic_order": "none"}, "notes_on_the_results": {"notes": ["The bands are r²SCAN's, corrected by a fit to HSE06's own levels at 49 k-points. Near the edges the fit misses a point that is left out of it by about 2 meV, on average.", "The bands have a gap of 4.77 eV, against a gap of 3.90 eV in r²SCAN with spin–orbit coupling.", "Within 0.3 eV of their bottom, the conduction bands have minima at Γ (one valley) and at a point near k = (0.52, 0, 0) (2 valleys, 0.29 eV higher). Here k is in the reciprocal axes of the conventional cell. Valleys with a barrier of under 15 meV between them count as one.", "The highest power factor is sought among the dopings of 10¹⁷ to 10²¹ per cm³ that give the coefficient the carriers' own sign, and leave the Fermi level within 0.5 eV of the gap. At 300 and 600 K it is still rising at one of those limits. At 300 and 600 K its coefficient is under 100 μV/K in size, so the carriers' own conduction of heat would leave a poor thermoelectric.", "The remaining notes are on the crystal's structure and ground state.", "Learned potentials relaxed some other structures of this formula and put them higher, and DFT didn't calculate them, so one may still be lower."], "on_the_method": {"known_error": "In our only tests with gaps over 1 eV in r²SCAN, on three oxides and TiCoSb, whose gaps reach 2.2 eV, it fell short of all 14 measured coefficients, typically by a third."}}, "run_times": {"this_property": ["r²SCAN+SOC single point with band energies, 5 runs (14 atoms, 45 k-points): from 8 s (bands at 9 k-points) to 23 s (bands at 96 k-points) on 16 vCPUs (AMD EPYC), summing to 71 s.", "Gaussian-process model of a hybrid's correction to the bands, 3 runs: 2 to 3 s each on 4 vCPUs (AMD EPYC), summing to 8 s.", "HSE06+SOC single point with band energies, 2 runs (14 atoms, 3×3×3 k-mesh, light settings): 1.7 min (bands at 18 k-points) and 2.6 min (bands at 23 k-points) on 16 vCPUs (AMD EPYC).", "BoltzTraP2, band interpolation and Boltzmann transport (14 atoms, 12 bands, 224 irreducible k-points): 5 s on 4 vCPUs (AMD EPYC).", "BoltzTraP2, band interpolation and search for valleys (14 atoms, 12 bands, 224 irreducible k-points): 2 s on 4 vCPUs (AMD EPYC).", "Together these used 89 vCPU-minutes."]}}